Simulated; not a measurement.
{"formula": "AlNbO4", "space_group": "C2/m", "property": "Seebeck coefficient against doping and temperature", "of": {"carriers": "holes"}, "method": {"name": "Boltzmann equation at a constant relaxation time, on r²SCAN's bands with spin–orbit coupling", "program": "The DFT code and BoltzTraP2 26.3.1", "known_error": "In our only tests with gaps over 1 eV in r²SCAN, on three oxides and TiCoSb, whose gaps reach 2.2 eV, it fell short of all 14 measured coefficients, typically by a third."}, "notes": ["BoltzTraP2 interpolated the bands from 330 k-points that symmetry leaves distinct, and misses further points near the edges by about 1 meV.", "Each mass is that of one parabolic band with as many holes and the same conductivity or Seebeck coefficient.", "The values without an axis are for grains of all orientations side by side. In so low a symmetry the axes are the conductivity's principal ones, which are found anew at each doping and temperature.", "While one sign of carrier conducts, the coefficient depends on how the relaxation time changes with energy, and not on its length. The second set of values has scattering in proportion to the density of states, which in doped crystals missed measurements by more, nearly always falling short, and sometimes had the wrong sign.", "Doping only moves the Fermi level in the static crystal's bands, which is crude at 10²¹ per cm³. Phonon drag and polarons are left out, and whether the crystal can be so doped or so heated isn't calculated.", "The remaining notes are on the crystal's structure and ground state.", "In a wide-gap oxide of Ti, V, Nb, Ta, Mo or W, the gap in r²SCAN is typically 0 to 15% below the measured edge of absorption, by our tests."], "caution": "Some of these results are doubtful; see the notes after them.", "structure": {"cell": {"a": 12.135, "b": 3.766, "c": 6.482, "beta": 107.76}, "sites": [["Al", "4i", 0.2021, 0, 0.3235], ["Nb", "4i", 0.1047, 0, 0.7369], ["O", "4i", 0.0572, 0, 0.3624], ["O", "4i", 0.1409, 0, 0.0265], ["O", "4i", 0.2631, 0, 0.6417], ["O", "4i", 0.3576, 0, 0.2965]], "relaxed_in": "r²SCAN", "starting_structure": "a calculated one from the Materials Project"}, "values": {"net_doping_per_cm3": [1e+18, 1e+19, 1e+20, 1e+21], "seebeck_coefficient_microvolt_per_K": {"300 K": [736, 538, 342, 158], "600 K": [819, 620, 422, 228], "900 K": [862, 664, 466, 269]}, "seebeck_coefficient_with_scattering_by_density_of_states_microvolt_per_K": {"300 K": [663, 466, 272, 107], "600 K": [767, 568, 371, 183], "900 K": [822, 624, 426, 232]}, "seebeck_coefficient_by_axis_microvolt_per_K": {"best conducting": {"300 K": [731, 533, 336, 152], "600 K": [808, 610, 412, 217], "900 K": [852, 654, 456, 259]}, "second": {"300 K": [732, 534, 338, 152], "600 K": [822, 624, 426, 234], "900 K": [872, 674, 476, 281]}, "third": {"300 K": [753, 555, 359, 182], "600 K": [832, 634, 435, 238], "900 K": [863, 665, 467, 269]}}, "conductivity_over_relaxation_time_1e18_per_ohm_m_s": {"300 K": [0.0068, 0.068, 0.67, 6.1], "600 K": [0.0051, 0.051, 0.51, 4.8], "900 K": [0.0042, 0.042, 0.42, 4.0]}, "conductivity_over_relaxation_time_by_axis_1e18_per_ohm_m_s": {"best conducting": {"300 K": [0.0089, 0.088, 0.87, 7.8], "600 K": [0.0063, 0.062, 0.62, 5.8], "900 K": [0.0048, 0.048, 0.48, 4.6]}, "second": {"300 K": [0.0073, 0.073, 0.72, 6.6], "600 K": [0.0054, 0.054, 0.54, 5.1], "900 K": [0.0045, 0.045, 0.45, 4.4]}, "third": {"300 K": [0.0043, 0.043, 0.42, 4.0], "600 K": [0.0037, 0.037, 0.37, 3.6], "900 K": [0.0031, 0.031, 0.31, 3.0]}}, "fermi_level_below_the_valence_band_top_eV": {"300 K": [-0.16, -0.1, -0.04, 0.04], "600 K": [-0.38, -0.26, -0.14, -0.01], "900 K": [-0.62, -0.44, -0.26, -0.07]}, "conductivity_mass_in_electron_masses": {"300 K": [4.1, 4.1, 4.2, 4.6], "600 K": [5.5, 5.5, 5.5, 5.9], "900 K": [6.8, 6.8, 6.8, 7.1]}, "seebeck_mass_in_electron_masses": {"300 K": [6.5, 6.6, 6.6, 6.6], "600 K": [6.2, 6.2, 6.2, 6.1], "900 K": [5.8, 5.8, 5.8, 5.7]}, "highest_power_factor_over_relaxation_time_1e10_W_per_m_K2_s": {"300 K": 15, "600 K": 25, "900 K": 29}, "doping_at_that_power_factor_per_cm3": {"300 K": 1e+21, "600 K": 1e+21, "900 K": 1e+21}, "seebeck_coefficient_at_that_power_factor_microvolt_per_K": {"300 K": 161, "600 K": 228, "900 K": 269}, "gap_of_these_bands_eV": 4.04}, "ground_state": {"method": "r²SCAN", "program": "dft", "energy_above_hull_meV_per_atom": 0, "magnetic_order": "none"}, "notes_on_the_results": {"notes": ["The bands have a gap of 4.04 eV, against a gap of 4.04 eV without spin–orbit coupling.", "Within 0.3 eV of their top, the valence bands have maxima at a point near k = (0.99, 0.42, −0.5) (2 valleys), at a point near k = (0.36, 0.53, −0.22) (4 valleys, 0.17 eV lower) and at a point near k = (0.99, 0.18, −0.5) (2 valleys, 0.25 eV lower). Here k is in the reciprocal axes of the conventional cell. Valleys with a barrier of under 15 meV between them count as one.", "The highest power factor is sought among the dopings of 10¹⁷ to 10²¹ per cm³ that give the coefficient the carriers' own sign, and leave the Fermi level within 0.5 eV of the gap. At 600 and 900 K it is still rising at one of those limits."]}, "run_times": {"this_property": ["r²SCAN+SOC single point with band energies, 2 runs (12 atoms, 72 k-points): 20 s (bands at 86 k-points) and 1.8 min (bands at 284 k-points) on 16 vCPUs (AMD EPYC).", "BoltzTraP2, band interpolation and Boltzmann transport (12 atoms, 12 bands, 330 irreducible k-points): 5 s on 4 vCPUs (Intel Xeon).", "BoltzTraP2, band interpolation and search for valleys (12 atoms, 12 bands, 330 irreducible k-points): 2 s on 4 vCPUs (Intel Xeon).", "Together these used 35 vCPU-minutes."]}}